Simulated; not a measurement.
{"formula": "LaIrSe3", "space_group": "Pnma", "property": "Bader charges", "method": {"name": "r²SCAN, with Bader's analysis of the density", "program": "our DFT code", "known_error": "In our tests on over 100 crystals, our DFT code's and VASP's mean charges of an element differed by 0.01 e in the median, and by about 0.3 e at most, in perchlorates, where our DFT code's match a calculation with all the electrons."}, "notes": ["Sites are numbered by element in the order of the structure's list, and are given only where an element's atoms differ by 0.05 e or more.", "A Bader charge is not an oxidation state: in a salt it's usually smaller, and in an alloy it also counts how the atoms share the space.", "Our own script averages the atoms' charges, and gives any maximum of the density on a bond between two like atoms of a non-metal or metalloid to those atoms.", "The values leave out spin–orbit coupling."], "values": {"mean_charges_e": {"La": 1.82, "Ir": 0.22, "Se": -0.68}, "charges_of_unlike_sites_e": {"Se1": -0.41, "Se2": -0.96, "Se3": -0.67}, "mean_basin_volumes_Å3": {"La": 20.9, "Ir": 17.8, "Se": 24.4}}, "structure": {"cell": {"a": 8.265, "b": 3.998, "c": 13.565}, "sites": [["La", "4c", 0.1096, 0.25, 0.1705], ["Ir", "4c", 0.3253, 0.25, 0.9526], ["Se", "4c", 0.0045, 0.25, 0.4009], ["Se", "4c", 0.1764, 0.25, 0.7893], ["Se", "4c", 0.3465, 0.25, 0.5006]], "relaxed_in": "r²SCAN", "starting_structure": "a calculated one from the Open Quantum Materials Database"}, "ground_state": {"method": "r²SCAN", "program": "our DFT code", "energy_above_hull_meV_per_atom": 26, "magnetic_order": "none"}, "notes_on_the_results": {"notes": ["The remaining notes are on the crystal's structure and ground state.", "At its size, the gap in r²SCAN is typically 20 to 40% too narrow, by our tests, and can be under half the real one."]}, "run_times": {"this_property": ["Our DFT code, r²SCAN single point with Bader charges (20 atoms, 84 k-points): 64 s on 4 vCPUs (AMD EPYC)."]}}